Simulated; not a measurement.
{"formula": "C7H10N2O", "space_group": "Pca2_1", "property": "orbital make-up of the electronic states", "method": {"name": "r²SCAN+rVV10, with Löwdin's projections of the states", "program": "our DFT code", "known_error": "In our tests on 61 crystals, our DFT code and VASP agreed within 0.05 eV on a centre and 1 point on a share nine times in ten, but another choice of orbitals often changes a share by 10 to 60% of itself, and typically moves a centre by 0.1 eV, or by 0.3 for an early metal's d and 0.7 for a metal's p."}, "notes": ["Our DFT code projects the states on free atoms' orbitals, made orthogonal by Löwdin's method, and our own script averages over energy, so counts and shares are approximate.", "A shell's centre is the mean energy of the middle 80% of its filled states, over all its element's atoms, and its marks are the means around their 10% and 90% points. Its count includes its share of the bonds, so a formally empty shell has one too.", "Energies are from the valence-band top, and states are counted down to −12 eV. A shell may have gaps between its marks, so its centre is a mean and needn't be a level. Weight in a distant band can pull a mark far out, and the centre too.", "The shares of the highest filled and the lowest empty state are means over any states that are degenerate with them. Those within 0.3 eV can differ, since a flatter band nearby can outweigh that state.", "The rest of the states lies in shells that aren't named, such as most elements' outer s, or in no orbital, as between the atoms.", "The remaining notes are on the crystal's structure and ground state.", "In a crystal of molecules, the gap in r²SCAN+rVV10 was typically 35 to 45% narrower than by G₀W₀ in our tests."], "caution": "Some of these results are doubtful; see the notes after them.", "values": {"filled_shells": {"C 2p": {"electrons_per_atom": 2.8, "centre_eV": -5.52, "lower_mark_eV": -9.8, "upper_mark_eV": -1.9}, "H 1s": {"electrons_per_atom": 0.7, "centre_eV": -6.26, "lower_mark_eV": -10.6, "upper_mark_eV": -2.8}, "O 2p": {"electrons_per_atom": 4.8, "centre_eV": -4.03, "lower_mark_eV": -8.5, "upper_mark_eV": -1.4}, "N 2p": {"electrons_per_atom": 3.7, "centre_eV": -4.85, "lower_mark_eV": -10.4, "upper_mark_eV": -0.6}}, "shares_within_0.3_eV_of_the_valence_band_top_percent": {"N 2p": 48, "C 2p": 44, "H 1s": 5, "O 2p": 1, "the rest": 2}, "shares_within_0.3_eV_of_the_conduction_band_bottom_percent": {"C 2p": 74, "N 2p": 19, "H 1s": 1, "the rest": 6}, "shares_of_the_highest_filled_state_percent": {"N 2p": 49, "C 2p": 44, "H 1s": 4, "O 2p": 2, "the rest": 2}, "shares_of_the_lowest_empty_state_percent": {"C 2p": 73, "N 2p": 20, "H 1s": 1, "the rest": 6}}, "structure": {"cell": {"a": 8.688, "b": 8.95, "c": 8.445}, "sites": [["C", "4a", -0.0024, 0.114, 0], ["C", "4a", 0.0591, 0.5679, 0.0982], ["C", "4a", 0.0865, 0.0354, 0.8933], ["C", "4a", 0.1283, 0.3346, 0.9565], ["C", "4a", 0.1447, 0.7102, 0.1408], ["C", "4a", 0.2045, 0.1129, 0.8156], ["C", "4a", 0.2257, 0.2622, 0.8461], ["H", "4a", 0.0544, 0.4037, 0.5492], ["H", "4a", 0.0375, 0.5029, 0.2056], ["H", "4a", 0.0953, 0.9409, 0.5632], ["H", "4a", 0.0649, 0.9184, 0.87], ["H", "4a", 0.0676, 0.7838, 0.2066], ["H", "4a", 0.1315, 0.6859, 0.6643], ["H", "4a", 0.1786, 0.7675, 0.0317], ["H", "4a", 0.206, 0.5419, 0.9037], ["H", "4a", 0.1845, 0.3252, 0.2874], ["H", "4a", 0.221, 0.0562, 0.2317], ["O", "4a", 0.2228, 0.6823, 0.735], ["N", "4a", 0.016, 0.2599, 0.0328], ["N", "4a", 0.1511, 0.4811, 0.9889]], "relaxed_in": "r²SCAN+rVV10", "starting_structure": "a measured one from the Crystallography Open Database"}, "ground_state": {"method": "r²SCAN+rVV10", "program": "our DFT code", "energy_above_hull_meV_per_atom": 163, "magnetic_order": "none"}, "notes_on_the_results": {"notes": ["What a shell has below the lowest energy that is counted, as in the 2s bands of N, O and F, is left out, so its count can be short. That limit may run through a band here, so the marks and centres of H 1s and N 2p may depend on it."]}, "run_times": {"this_property": ["Our DFT code, r²SCAN+rVV10 single point with density of states (80 atoms, 3×3×3 k-mesh, 7×7×7 k-mesh for the density of states): 2.0 min on 16 vCPUs (AMD EPYC)."]}}